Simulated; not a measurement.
{"formula": "C8H8BrNO4S", "space_group": "P-1", "property": "band gap", "method": {"name": "HSE06, without phonons or spin–orbit coupling, but for the values that name the coupling", "program": "dft", "known_error": "In our tests on crystals of molecules or rare-gas atoms, HSE06's gap was 2 to 4.6 eV narrower than our G₀W₀'s and 3.8 narrower than one measured band gap, though 0.3 above one edge of absorption."}, "notes": ["HSE06's band edges were sought on its k-mesh, at points where the ground state's bands lie at or near their edges, and where its own levels pointed to a narrower gap. So a place that symmetry doesn't fix is usually taken from those bands, and is only rough.", "Coordinates of k are in the reciprocal axes of the conventional cell."], "structure": {"cell": {"a": 4.926, "b": 7.909, "c": 12.54, "alpha": 81.66, "beta": 90.53, "gamma": 82.41}, "sites": [["C", "2i", 0.0646, 0.1935, 0.2529], ["C", "2i", 0.0959, 0.0948, 0.6299], ["C", "2i", 0.1257, 0.886, 0.3033], ["C", "2i", 0.1219, 0.1991, 0.9237], ["C", "2i", 0.1563, 0.7884, 0.6793], ["C", "2i", 0.2059, 0.0326, 0.2436], ["C", "2i", 0.238, 0.9341, 0.6202], ["C", "2i", 0.2362, 0.3509, 0.8614], ["H", "2i", 0.1792, 0.5715, 0.9413], ["H", "2i", 0.2314, 0.7591, 0.2969], ["H", "2i", 0.203, 0.9523, 0.9612], ["H", "2i", 0.2212, 0.3394, 0.7757], ["H", "2i", 0.2669, 0.6624, 0.6733], ["H", "2i", 0.3763, 0.0214, 0.19], ["H", "2i", 0.4108, 0.9212, 0.568], ["H", "2i", 0.4539, 0.3395, 0.8825], ["O", "2i", 0.0953, 0.788, 0.0285], ["O", "2i", 0.2496, 0.4877, 0.2565], ["O", "2i", 0.2781, 0.0538, 0.9188], ["O", "2i", 0.3652, 0.3253, 0.1035], ["N", "2i", 0.1033, 0.5154, 0.8817], ["S", "2i", 0.17, 0.3811, 0.1806], ["Br", "2i", 0.2087, 0.2951, 0.55]], "relaxed_in": "r²SCAN+rVV10", "starting_structure": "a measured one from the Crystallography Open Database"}, "values": {"band_gap_eV": 4.68, "gap_type": "indirect", "valence_top_at": "zone-boundary point k = (0.5, 0.5, 0.5)", "conduction_bottom_at": "zone-boundary point k = (0, 0, 0.5)", "least_direct_gap_eV": 4.81, "least_direct_gap_at": "near k = (0.06, 0.18, 0.37)", "band_gap_with_spin_orbit_eV": 4.67}, "ground_state": {"method": "r²SCAN+rVV10", "program": "dft", "energy_above_hull_meV_per_atom": 256, "band_gap_eV": 3.86, "magnetic_order": "none"}, "notes_on_the_results": {"notes": ["The gap with spin–orbit coupling is HSE06's, less the 0.01 eV that the coupling takes from the gap in r²SCAN on this structure.", "The remaining notes are on the crystal's structure and ground state.", "Its volume ends 7% smaller than in the measured structure from which it began. The calculation leaves out thermal and zero-point expansion."]}, "run_times": {"this_property": ["HSE06 single point with band energies (46 atoms, 16 k-points, bands at 5 k-points): 22 s on 16 vCPUs (AMD EPYC).", "r²SCAN single point, 2 runs (46 atoms): 7 s (24 k-points) and 14 s (96 k-points) on 16 vCPUs (AMD EPYC).", "r²SCAN single point with band energies, 3 runs (46 atoms, 24 k-points): from 6 s (bands at 15 k-points) to 23 s (bands at 124 k-points) on 16 vCPUs (AMD EPYC), summing to 46 s.", "r²SCAN+SOC single point with band energies (46 atoms, 24 k-points, with a search for the band edges over many further k-points): 22 s on 16 vCPUs (AMD EPYC).", "Together these used 30 vCPU-minutes.", "Of these, the runs added for a study of the band edges with spin–orbit coupling (methods run: r²SCAN, r²SCAN+SOC) used 24 vCPU-minutes.", "A calculation may also rest on runs that weren't added for it."]}}